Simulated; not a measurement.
{"formula": "MoSi2", "space_group": "P6_222", "property": "Bader charges", "method": {"name": "r²SCAN, with Bader's analysis of the density", "program": "our DFT code", "known_error": "In our tests on over 100 crystals, our DFT code's and VASP's mean charges of an element differed by 0.01 e in the median, and by about 0.3 e at most, in perchlorates, where our DFT code's match a calculation with all the electrons."}, "notes": ["A Bader charge is not an oxidation state: in a salt it's usually smaller, and in an alloy it also counts how the atoms share the space.", "Our own script averages the atoms' charges, and gives any maximum of the density on a bond between two like atoms of a non-metal or metalloid to those atoms.", "The remaining notes are on the crystal's structure and ground state.", "A real form can lie above another if it is made at high pressure or temperature. DFT can also misrank two forms, as r²SCAN puts rutile above anatase, and hcp Co above bcc.", "In an intermetallic compound, boride, carbide or silicide of a transition metal, the gap in r²SCAN can be too wide as well as too narrow."], "structure": {"cell": {"a": 4.584, "c": 6.577}, "sites": [["Mo", "3c", 0.5, 0, 0], ["Si", "6i", 0.1639, 0.3278, 0]], "relaxed_in": "r²SCAN", "starting_structure": "a calculated one from the Materials Project"}, "values": {"mean_charges_e": {"Mo": 0.19, "Si": -0.09}, "mean_basin_volumes_Å3": {"Mo": 14.2, "Si": 12.8}}, "ground_state": {"method": "r²SCAN", "program": "our DFT code", "energy_above_hull_meV_per_atom": 30, "magnetic_order": "none"}, "notes_on_the_results": {"notes": ["The remaining notes are on the crystal's structure and ground state.", "The crystal lies 30 meV per atom above another structure of this formula, a measured one (COD 1010282) in space group I4/mmm."]}, "run_times": {"this_property": ["Our DFT code, r²SCAN single point with Bader charges (9 atoms, 384 k-points): 34 s on 4 vCPUs (Intel Xeon)."]}}